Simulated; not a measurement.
{"material": "P-3m1 Sc₂C(0001) on P6₃/mmc Sm(0001)", "family": "joints between two conductors", "design": {"substrate": "Sm", "film": "Sc2C", "fit": 1}, "method": "One abrupt interface between two stoichiometric slabs in vacuum, at 0 K, with the film strained to the substrate. Indices are on the axes of each space group's standard setting. Each crystal was relaxed beforehand in r²SCAN+rVV10 in VASP. The learned potential PET-MAD ranked its faces and endings, and with D3 chose the arrangement, and but for magnetic metals and some other magnets set the film's thinning and inner displacements and each slab's far face, which DFT holds as they are. r²SCAN+rVV10 in our DFT code (PAW, 480 eV, dipole correction) relaxed up to 6 Å on each side of the interface, and the same atoms of each slab alone, for up to three pairs of endings. The values are those of the pair with the highest work of separation less the cost of its two cuts, which is the potential's less what the bare slabs gain in DFT.", "check_against_measurements": {"summary": "The works were compared with published values for 30 pairs. The 6 pairs of solid elements, whose values rest on estimated surface energies, were 0.27 J/m² off (root mean square), but the 24 of a metal on a carbide, nitride or boride, mostly measured as liquid drops and then raised by 28% (the median by which the solid metals' calculated surface energies exceed their liquids' measured surface tensions), were 1.3 J/m² too high on average, and their differences hardly beat predicting none (1.15 against 1.26 J/m²). The work functions of 41 faces, nearly all of elements, were 0.31 eV off, and 0.11 eV too low on average. Works between other compounds, and the distance, are unchecked. About a fifth of the library was added after this comparison: most of its magnets, ordered alloys and semimetals, every crystal of over 24 atoms, and those with Pr, Nd or a noble gas.", "properties": {"work of separation": {"bar": "missed, with an error in a change of 1.18 J/m², against a bar of 0.45 and 1.44 for predicting no change", "least_change_taken_as_resolved": "1.45 J/m²"}, "contact potential": {"bar": "missed, with an error in a change of 0.41 eV, against a bar of 0.30 and 0.82 for predicting no change", "least_change_taken_as_resolved": "0.45 eV"}}}, "known_limit": "Where our DFT code holds a lanthanide's 4f shell in the core, it uses pslibrary's PAW files with an added f projector. That projector was set by agreement with VASP, so a repeat in VASP isn't wholly independent.", "warnings": ["The 4f electrons of Sm are held in the core, as for a trivalent atom, by pslibrary's PAW files with an added f projector that was set by agreement with VASP.", "Nothing tests how far the two crystals would react in time, or whether this interface could be grown. Other faces, endings or oxygen contents can give very different values."], "caution": "Some of these results are doubtful; see the notes after them.", "substrate": {"formula": "Sm", "space_group": "P6_3/mmc", "lattice_lengths_A": [3.631, 3.631, 11.685], "face": "(0001)", "cells_in_the_ending": 1, "outer_planes_before_relaxing": "Sm, Sm at 2.9 Å", "bare_work_function_eV": 3.37}, "film": {"formula": "Sc2C", "space_group": "P-3m1", "lattice_lengths_A": [3.322, 3.322, 5.645], "face": "(0001)", "cells_in_the_ending": 1, "outer_planes_before_relaxing": "Sc, C at 1.2 Å, Sc at 2.5 Å", "on_the_relaxed_bare_face": "each element's outermost atom lies at a depth of 0.0 Å for Sc and 1.2 Å for C", "note": "The lattice lengths are the unstrained crystal's, and the bare levels the strained film's.", "bare_work_function_eV": 4.43}, "fit": "9 cells of Sc₂C(0001) on 7 of Sm(0001), with [1-210] along [5-4-10], in 79.9 Å² and 109 atoms; the film is strained by −3.6% and −3.6% in the plane and +0.8% along its normal", "values": {"work_of_separation_J_per_m2": 2.3, "shortest_distance_across_A": 3.34, "contact_potential_eV": 1.06}, "standard_errors": {}, "definitions": {"work_of_separation_J_per_m2": "The energy to part the interface into two relaxed slabs, with the film still strained.", "shortest_distance_across_A": "The shortest distance between an atom of the substrate and one of the film.", "contact_potential_eV": "The film's work function less the substrate's, on the bare faces that join."}, "search": ["the learned potential PET-MAD, with D3's dispersion, relaxed 32 placings, and has a work of separation of 2.24 J/m² for this one", "Sm ends, before relaxing and in one cell of its face, in Sm, Sm at 2.9 Å", "Sc₂C ends, before relaxing and in one cell of its face, in Sc, C at 1.2 Å, Sc at 2.5 Å", "the potential has no spin, and was given Y in place of Sm"], "other_endings": [], "bonding": "shortest distance across 3.34 Å (Sc–Sm, the film's atom first); contacts within 1.17 times their covalent radii and 0.7 Å of both atoms' shortest: Sc–Sm 20.0 per nm² at 3.34–4.13 Å", "structure": {"cell_A": [[-1.816, 9.435, 0.0], [-7.263, -6.29, 0.0], [0.0, 0.0, 38.4]], "symbols": "Sm Sm Sm Sm Sm Sm Sm Sm Sm Sm Sm Sm Sm Sm Sm Sm Sm Sm Sm Sm Sm Sm Sm Sm Sm Sm Sm Sm Sc C Sc Sc C Sc Sc C Sc Sc C Sc Sc C Sc Sc C Sc Sc C Sc Sc C Sc Sc C Sc Sc C Sc Sc C Sc Sc C Sc Sc C Sc Sc C Sc Sc C Sc Sc C Sc Sc C Sc Sc C Sc Sc C Sc Sc C Sc Sc C Sc Sc C Sc Sc C Sc Sc C Sc Sc C Sc Sc C Sc Sc C Sc", "substrate_atoms": 28, "positions_from_the_learned_potential_A": [[-5.45, -1.06, 6.53], [-5.44, -3.14, 9.32], [-3.63, -2.1, 12.27], [-5.46, -3.1, 15.07], [-7.26, 2.09, 6.53], [-7.26, 0.0, 9.32], [-5.44, 1.05, 12.25], [-7.26, -0.03, 15.09], [-3.63, 2.09, 6.53], [-3.63, 0.0, 9.32], [-1.81, 1.04, 12.26], [-3.61, -0.0, 15.09], [-5.45, 5.23, 6.53], [-5.44, 3.15, 9.32], [-3.64, 4.19, 12.26], [-5.46, 3.16, 15.07], [-7.26, -4.2, 6.53], [-9.07, 3.15, 9.32], [-7.27, 4.2, 12.25], [-9.03, 3.12, 15.07], [-1.81, 5.23, 6.53], [-1.81, 3.15, 9.32], [-7.27, -2.1, 12.26], [-1.86, 3.1, 15.07], [-1.81, -1.06, 6.53], [-3.63, 6.29, 9.32], [-1.81, 7.33, 12.26], [-3.62, 6.28, 15.1], [-7.85, 3.79, 31.87], [-8.46, 2.04, 30.64], [-0.59, 0.29, 29.36], [-7.86, 3.78, 26.32], [-8.46, 2.04, 25.06], [-0.6, 0.29, 23.8], [-7.86, 3.77, 20.7], [-8.48, 2.05, 19.44], [-0.64, 0.32, 18.21], [-1.8, 1.69, 31.87], [-2.4, -0.06, 30.64], [-3.61, 1.34, 29.36], [-1.8, 1.69, 26.32], [-2.41, -0.06, 25.06], [-3.62, 1.34, 23.8], [-1.81, 1.7, 20.71], [-2.44, -0.05, 19.44], [-3.64, 1.38, 18.2], [-4.82, 2.74, 31.87], [-5.43, 0.99, 30.64], [-6.64, 2.39, 29.36], [-4.83, 2.73, 26.32], [-5.44, 0.99, 25.06], [-6.65, 2.39, 23.8], [-4.82, 2.74, 20.7], [-5.44, 0.99, 19.46], [-6.67, 2.35, 18.19], [-6.64, -2.5, 31.87], [-7.24, -4.25, 30.64], [-1.19, 3.44, 29.36], [-6.65, -2.51, 26.32], [-7.25, -4.25, 25.06], [-1.2, 3.43, 23.8], [-6.64, -2.5, 20.71], [-7.25, -4.25, 19.47], [-1.15, 3.47, 18.2], [-2.4, 4.83, 31.87], [-3.01, 3.09, 30.64], [-4.22, 4.49, 29.36], [-2.41, 4.83, 26.32], [-3.01, 3.08, 25.06], [-4.23, 4.48, 23.8], [-2.4, 4.85, 20.69], [-2.99, 3.1, 19.44], [-4.2, 4.47, 18.17], [-5.43, 5.88, 31.87], [-6.03, 4.14, 30.64], [-5.43, -3.9, 29.36], [-5.44, 5.88, 26.32], [-6.04, 4.13, 25.06], [-5.44, -3.9, 23.8], [-5.43, 5.86, 20.69], [-6.03, 4.11, 19.43], [-5.43, -3.96, 18.2], [-7.24, 0.64, 31.87], [-7.85, -1.11, 30.64], [-1.8, 6.58, 29.36], [-7.25, 0.64, 26.32], [-7.86, -1.11, 25.06], [-1.81, 6.58, 23.8], [-7.26, 0.65, 20.7], [-7.84, -1.09, 19.44], [-1.8, 6.6, 18.17], [-3.01, 7.98, 31.87], [-3.61, 6.23, 30.64], [-3.01, -1.8, 29.36], [-3.01, 7.98, 26.32], [-3.62, 6.23, 25.06], [-3.02, -1.81, 23.8], [-3.04, 7.98, 20.69], [-3.62, 6.24, 19.41], [-3.04, -1.81, 18.17], [-4.22, -0.41, 31.87], [-4.82, -2.15, 30.64], [-6.04, -0.75, 29.36], [-4.22, -0.41, 26.32], [-4.83, -2.16, 25.06], [-6.04, -0.76, 23.8], [-4.23, -0.41, 20.71], [-4.83, -2.18, 19.44], [-6.0, -0.77, 18.2]], "relaxed_positions_A": [[-5.45, -1.06, 6.53], [-5.44, -3.14, 9.32], [-3.62, -2.15, 12.27], [-5.44, -3.14, 15.12], [-7.26, 2.09, 6.53], [-7.26, 0.0, 9.32], [-5.44, 0.99, 12.31], [-7.25, -0.05, 15.15], [-3.63, 2.09, 6.53], [-3.63, 0.0, 9.32], [-1.81, 0.99, 12.27], [-3.59, -0.04, 15.14], [-5.45, 5.23, 6.53], [-5.44, 3.15, 9.32], [-3.62, 4.14, 12.26], [-5.46, 3.12, 15.14], [-7.26, -4.2, 6.53], [-9.07, 3.15, 9.32], [-7.24, 4.14, 12.27], [-9.02, 3.1, 15.11], [-1.81, 5.23, 6.53], [-1.81, 3.15, 9.32], [-7.26, -2.15, 12.28], [-1.85, 3.1, 15.12], [-1.81, -1.06, 6.53], [-3.63, 6.29, 9.32], [-1.81, 7.28, 12.27], [-3.61, 6.25, 15.13], [-7.21, 5.44, 31.98], [-7.82, 3.69, 30.76], [0.05, 1.95, 29.47], [-7.22, 5.44, 26.43], [-7.82, 3.69, 25.18], [0.04, 1.95, 23.92], [-7.86, 3.71, 20.88], [-8.48, 1.97, 19.6], [-0.63, 0.24, 18.39], [-1.16, 3.35, 31.98], [-1.76, 1.6, 30.76], [-2.97, 3.0, 29.47], [-1.16, 3.34, 26.43], [-1.77, 1.6, 25.18], [-2.98, 2.99, 23.92], [-1.82, 1.62, 20.88], [-2.43, -0.13, 19.6], [-3.64, 1.3, 18.37], [-4.18, 4.39, 31.98], [-4.79, 2.65, 30.76], [-6.0, 4.05, 29.47], [-4.19, 4.39, 26.43], [-4.8, 2.64, 25.18], [-6.01, 4.04, 23.92], [-4.84, 2.67, 20.87], [-5.45, 0.92, 19.61], [-6.67, 2.3, 18.36], [-6.0, -0.85, 31.98], [-6.61, -2.59, 30.76], [-0.55, 5.09, 29.47], [-6.01, -0.85, 26.43], [-6.61, -2.6, 25.18], [-0.56, 5.09, 23.92], [-6.66, -2.57, 20.88], [-7.26, -4.32, 19.63], [-1.18, 3.38, 18.39], [-1.76, 6.49, 31.98], [-2.37, 4.74, 30.76], [-3.58, 6.14, 29.47], [-1.77, 6.49, 26.43], [-2.37, 4.74, 25.18], [-3.59, 6.14, 23.92], [-2.42, 4.77, 20.87], [-3.02, 3.02, 19.6], [-4.23, 4.41, 18.35], [-4.79, 7.54, 31.98], [-5.39, 5.79, 30.76], [-4.79, -2.24, 29.47], [-4.8, 7.53, 26.43], [-5.4, 5.79, 25.18], [-4.8, -2.25, 23.92], [-5.44, 5.8, 20.86], [-6.05, 4.05, 19.6], [-5.45, -4.0, 18.38], [-6.61, 2.3, 31.98], [-7.21, 0.55, 30.76], [-1.16, 8.24, 29.47], [-6.61, 2.29, 26.43], [-7.22, 0.55, 25.18], [-1.17, 8.23, 23.92], [-7.26, 0.57, 20.87], [-7.86, -1.17, 19.61], [-1.81, 6.52, 18.36], [-2.37, 9.63, 31.98], [-2.97, 7.89, 30.76], [-2.37, -0.15, 29.47], [-2.37, 9.63, 26.43], [-2.98, 7.88, 25.18], [-2.38, -0.15, 23.92], [-3.04, 7.91, 20.87], [-3.63, 6.16, 19.58], [-3.04, -1.87, 18.35], [-3.58, 1.25, 31.98], [-4.18, -0.5, 30.76], [-5.4, 0.9, 29.47], [-3.59, 1.25, 26.43], [-4.19, -0.5, 25.18], [-5.4, 0.9, 23.92], [-4.24, -0.48, 20.87], [-4.84, -2.24, 19.6], [-6.03, -0.83, 18.37]], "largest_force_eV_per_A": 0.064}, "notes_on_the_results": {"warnings": ["The joined cell has rearranged, moving an atom of Sc in Sc₂C by 1.9 Å, and another search could end elsewhere.", "Alone, the slab of Sc₂C has rearranged, moving an atom of Sc by 1.8 Å, much as in the joined cell. Its bare levels are that slab's, and the work is measured against it."]}, "run_times": ["structure search with the learned potential PET-MAD and D3 (109 atoms): 88 s on 16 vCPUs (AMD EPYC).", "r²SCAN+rVV10 relaxation of a slab in our DFT code, 3 runs (28 to 109 atoms): 97 to 2,796 s each on 16 vCPUs (AMD EPYC).", "r²SCAN+rVV10 single point of a slab in our DFT code, 3 runs (28 to 109 atoms): 150 to 920 s each on 16 vCPUs (AMD EPYC, Intel Xeon)."]}